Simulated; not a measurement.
{"formula": "Na2MoO4", "space_group": "Fd-3m", "property": "the electronic and static permittivities, Born charges and optical vibrations at Γ", "method": {"name": "the dielectric response, starting from the crystal as relaxed in BLYP", "program": "our DFT code", "run_in": "BLYP", "as_run": ["Our DFT code calculated the response to a field and the vibrations at Γ by perturbation theory in BLYP, for the relaxed crystal."], "by_quantity": ["birefringence: BLYP, of the electrons alone, at long wavelengths; in size", "refractive index: BLYP, of the electrons alone, at long wavelengths"], "in_general": "Perturbation theory gives the electronic permittivity and, except in most magnets, the Born charges. Where it can't take the ground state's functional, another stands in. Harmonic vibrations give the ions' part. Against measurements, r²SCAN's electronic permittivity was typically 5% off (HSE06's 2%), at worst 31% high or 66% low, and the top frequency 3%. Across 120 crystals, r²SCAN's static permittivity was typically 4% off below 20, and 21% above. Our DFT code gives the electrons' response and force constants. A repeat uses VASP. Our own scripts take slopes where runs give only forces or Berry phases, impose symmetry and sum rules, find the modes, and apply Gonze and Lee's formulas."}, "notes": ["Our DFT code calculated the response to a field and the vibrations at Γ by perturbation theory in BLYP, for the relaxed crystal."], "structure": {"origin_choice": 2, "cell": {"a": 9.289}, "sites": [["Na", "16c", 0, 0, 0], ["Mo", "8b", 0.375, 0.375, 0.375], ["O", "32e", 0.2633, 0.2633, 0.2633]], "relaxed_in": "BLYP", "starting_structure": "a measured one from the Crystallography Open Database"}, "values": {"electronic_permittivity": 2.82, "static_permittivity": 7.0, "refractive_index": 1.681, "birefringence": 0, "lowest_optical_vibration_at_Γ_in_cm⁻¹": 108, "highest_vibration_at_Γ_without_the_longitudinal_shift_in_cm⁻¹": 856, "highest_vibration_at_Γ_with_the_longitudinal_shift_in_cm⁻¹": 862}, "notes_on_the_results": {"notes": ["Electronic permittivity ε∞, with the ions held: 2.82. Well below the gap and above the vibrations, the mean gives a refractive index of 1.681.", "Born charges in e, as means over directions: Na +1.27 (principal values +0.76, +1.53 and +1.53), Mo +3.15, O −1.42 (principal values −2.59, −0.84 and −0.84).", "Static permittivity, with the ions free and the cell held: 7.01. Of the 4.18 that the ions add to the mean, 1.95 comes from the vibration at 156 cm⁻¹ (kinetic energy 79% Na and 16% Mo), 1.31 from that at 199 cm⁻¹ (96% Na) and 0.52 from that at 788 cm⁻¹ (78% O and 22% Mo). The polar vibrations' mean frequency, weighted by what each adds and taken over inverse squares, is 188 cm⁻¹.", "Optical vibrations at Γ, without the longitudinal shift, in cm⁻¹: 108 (×3), 113 (×3), 156* (×3), 160 (×3), 178 (×2), 199* (×3), 212 (×3), 266, 294 (×2), 297* (×3), 358 (×2), 370 (×3), 771 (×3), 788* (×3), 850, 856. Those marked * are infrared-active. The lowest one's kinetic energy is 68% Mo and 32% O, and the highest one's 100% O. With the field that a long polar wave brings, the highest frequency in any direction is 862 cm⁻¹, and that vibration's kinetic energy is 79% O and 20% Mo."]}, "run_times": {"this_calculation": ["Our DFT code, BLYP DFPT Γ-point phonons, permittivity and Born charges with their ground state (14 atoms, 4×4×4 k-mesh): 39 s on 4 vCPUs (AMD EPYC)."]}}